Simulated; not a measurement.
{"subject": "Diffusion of one Cu adatom on Hf(0001)", "series": ["Adatoms on Hf(0001), in which the adatom changes", "Cu adatoms on metals' close-packed faces, in which the substrate's metal changes"], "substrate": "The cell has Hf₆₄ and one adatom, in 12.64 × 12.64 Å at 60°, and is 22.8 Å high. It was cut from the hcp crystal (a = 3.160 Å in PBEsol, and r²SCAN+rVV10's c/a of 1.577), with close-packed rows along x, and its lowest 32 atoms are held. The clean slab was relaxed in each semilocal method, also from one random shake, which found nothing lower by over 0.02 eV. No other reconstruction was tried, whatever the real face does.", "method": {"PBEsol": "Plane-wave PAW in the DFT code, with a cutoff of 420 eV (the middle of a smooth one), 3 × 3 k-points centred on Γ, Gaussian smearing of 0.15 eV extrapolated to zero, and a dipole correction. Sites and saddles were run without spin, unless a test of each found a lower magnetic state. Each site and saddle is converged to 0.03 eV/Å on DFT's own forces, and each saddle's DFT curvature along its path is negative or nearly zero, unless a doubt says otherwise. Forces had an SCF tolerance of 1e-6 eV an atom, which is looser than the default. Each energy had the default, and the program's search for lower electronic states. In a magnetic slab that search keeps the order of the slab's moments.", "r²SCAN+rVV10": "Converged in the same way at its own lattice constant (+0.8%), with a cutoff of 450 eV. Its points began at PBEsol's, and it had no search of its own for other sites or paths.", "RPBE": "Converged in the same way at its own lattice constant (+2.3%), with a cutoff of 420 eV. Its points began at PBEsol's, and it had no search of its own for other sites or paths.", "search": "The learned potential PET-MAD-S v1.6.0 and then PET-OMAD-S v1.0.0, corrected to this case's 12 PBEsol points, proposed the structures. From 6 unlike places it found 2 sites and traced 2 paths between sites. Exchange with the surface's atoms isn't covered. Every energy here is DFT's, but which sites a saddle joins, and the stability of each point in other directions, rest on that corrected potential.", "left_out": "The energies have no zero-point or thermal part, and no spin–orbit coupling. The cell is neutral, and the surface has no defects but those named."}, "known_errors": ["Against 87 measured barriers on flat faces, mostly of metals, r²SCAN+rVV10's median error is 26% (0.08 eV), more often too high than too low, which misses our mark of 20%. Between cases that share an adatom or a substrate and differ by over 0.1 eV, it has the right order in 169 of 186 pairs, with a mean error of 47% of the mean difference. The measurements have errors too, and those of different laboratories sometimes differ severalfold. On the 67 that all three have, the median errors are 25% in r²SCAN+rVV10, 26% in PBEsol and 19% in RPBE.", "Against 26 measured adsorption energies of metal atoms, nearly all on metals, r²SCAN+rVV10's median error is 26% (0.53 eV; always guessing the measured median gives 15%), and it binds too strongly in 21. That misses our mark of 10%.", "A harder search from other starts, begun on another potential, was made for 24 random cases of this sort. It changed none of 31 barriers by over 0.03 eV, and 2 more had a value in only one of the searches. Rearranged structures are only met by chance, and it met one over 0.1 eV below the usual search's lowest in 1 of those cases. In one its lowest site was 1.6 eV (20%) higher.", "In 15 random cases on flat metals, two more layers with a finer k-mesh and more vacuum changed barriers by a mean of 0.01 eV (2% of their mean size) and at most 0.03 eV, and adsorption energies by a mean of 0.04 eV (1% or less of their mean size) and at most 0.14 eV. In 1 case the larger cell gave no barrier. In one more the two cells' lowest sites were unlike structures, 2.8 eV apart.", "In 11 random cases on flat metals, a wider cell changed barriers by a mean of 0.01 eV (3% of their mean size) and at most 0.07 eV, and adsorption energies by a mean of 0.04 eV (1% of their mean size) and at most 0.11 eV. In one more the two cells' lowest sites were unlike structures, 1.1 eV apart."], "meanings": "An adsorption energy is from the clean slab and the free atom, and is negative where the atom binds. A barrier for hopping is the highest saddle on the lowest route that was found from the adatom's lowest site to a copy of it, less that site's energy. A structure counts as rearranged, and not as a site, if an atom of the slab has left its place, or if the adatom lies over 2 Å below where it would touch the slab from above (by covalent radii).", "doubts": ["Some of these results are doubtful; see the notes after them."], "energies_eV": {"barrier for hopping, in the easiest direction": {"PBEsol": 0.118, "r²SCAN+rVV10": 0.11, "RPBE": 0.12}, "adsorption energy": {"PBEsol": -3.954, "r²SCAN+rVV10": -3.965, "RPBE": -3.209}}, "agreement_between_methods": ["The barrier for hopping spans 0.010 eV among these 3 methods, or 9% of their mean size.", "The adsorption energy spans 0.756 eV among these 3 methods, or 20% of their mean size.", "They agree on the sign of each energy that more than one of them gives."], "rates_per_second": {"about": "At 25, 100, 250 and 400 °C, for crossing one copy of that saddle from the site that its barrier counts from, by transition-state theory with no tunnelling or recrossing. Every method takes PBEsol's prefactors, which treat the adatom alone, on a held slab, as a quantum harmonic oscillator. The prefactors haven't been checked against measurements, and an error of 0.1 eV in a barrier changes a rate 49-fold at 25 °C and 5.6-fold at 400 °C.", "hopping, in the easiest direction": {"prefactor": "1.9e12, 1.9e12, 1.9e12, 1.9e12 (from vibrations of 2.6, 2.6 and 5.0 THz at the site, and 3.5 and 5.1 THz across the saddle)", "note": "The barrier is under 3 kT from 250 °C in PBEsol, r²SCAN+rVV10 and RPBE. The motion is then no longer by separate hops, and the rate is only a scale.", "PBEsol": "1.9e10, 4.9e10, 1.4e11, 2.5e11", "r²SCAN+rVV10": "2.7e10, 6.3e10, 1.7e11, 2.9e11", "RPBE": "1.8e10, 4.6e10, 1.3e11, 2.4e11", "fastest_over_slowest": "1.5, 1.4, 1.2, 1.2"}}, "routes_in_PBEsol": {"barrier for hopping, in the easiest direction": "Routes of this height span the whole plane. On the corrected potential one of them has 2 moves, of 1.8 and 1.8 Å, and advances by (3.2, 0.0) Å."}, "sites_and_saddles_in_PBEsol": {"lowest site": {"place": "an fcc hollow (above no atom of the second layer)", "nearest_neighbours_A": "3 Hf at 2.64", "height_over_the_clean_slab's_outermost_atom_A": 1.89, "most_displaced_atom_of_the_slab": "Hf, by 0.03 Å", "adatom's_Hirshfeld_moment_muB": 0.0, "change_in_the_work_function_eV": -0.06, "atoms_around_the_adatom_A": "Cu 0.00 0.00 0.00; Hf 0.00 -1.84 -1.90; Hf 1.59 0.92 -1.90; Hf -1.59 0.92 -1.90; Hf 3.15 -1.82 -1.86; Hf -3.16 -1.82 -1.86; Hf 0.00 3.65 -1.86"}, "saddle of the hop": {"energy_over_the_lowest_site_eV": 0.118, "place": "a bridge", "nearest_neighbours_A": "2 Hf at 2.55", "height_over_the_clean_slab's_outermost_atom_A": 1.89, "most_displaced_atom_of_the_slab": "Hf, by 0.14 Å", "adatom's_Hirshfeld_moment_muB": 0.0, "change_in_the_work_function_eV": -0.06, "adatom's_rough_share_of_the_motion_along_the_path": 0.97, "atoms_around_the_adatom_A": "Cu 0.00 0.00 0.00; Hf 1.64 -0.04 -1.96; Hf -1.64 -0.04 -1.96; Hf 0.00 2.58 -1.80; Hf 0.00 -2.72 -1.80; Hf 0.00 0.86 -4.27"}, "other site 1": {"energy_over_the_lowest_site_eV": 0.039, "place": "an hcp hollow (above an atom of the second layer)", "nearest_neighbours_A": "3 Hf at 2.64", "height_over_the_clean_slab's_outermost_atom_A": 1.91, "most_displaced_atom_of_the_slab": "Hf, by 0.04 Å", "adatom's_Hirshfeld_moment_muB": 0.0, "change_in_the_work_function_eV": -0.05, "atoms_around_the_adatom_A": "Cu 0.00 0.00 0.00; Hf 1.58 -0.91 -1.91; Hf -1.58 -0.91 -1.91; Hf 0.00 1.82 -1.91; Hf 0.00 -3.65 -1.87; Hf 3.17 1.83 -1.87; Hf -3.17 1.83 -1.87"}}, "clean_surface": {"work_function_eV": {"PBEsol": 4.44, "r²SCAN+rVV10": 4.34, "RPBE": 4.19}, "top_layer's_d_band_centre_from_the_Fermi_level_eV": {"PBEsol": {"Hf": 1.63}}, "largest_Hirshfeld_moment_of_an_atom_muB": {"PBEsol": 0.0, "r²SCAN+rVV10": 0.88, "RPBE": 0.59}}, "free_atom": {"moment_muB": {"PBEsol": 1.0, "r²SCAN+rVV10": 1.0, "RPBE": 1.0}}, "notes_on_the_results": {"doubts": ["The clean slab is magnetic in r²SCAN+rVV10 (up to 0.88 μB on an atom) and RPBE (up to 0.59 μB on an atom), but not in PBEsol. That magnetism may be an error of the functional, which its values then carry."]}, "run_times": ["r²SCAN+rVV10 relaxation of a bulk metal in the DFT code (2 atoms): 16 s on 8 vCPUs (AMD EPYC).", "r²SCAN+rVV10 relaxation of a clean slab (64 atoms): 4,021 s on 16 vCPUs (AMD EPYC).", "PBEsol relaxation of a bulk metal in the DFT code (2 atoms): 10 s on 8 vCPUs (AMD EPYC).", "PBEsol relaxation of a clean slab, 2 runs (64 atoms): 178 to 655 s each on 16 vCPUs (AMD EPYC).", "search for sites and paths on the learned potential PET-MAD-S v1.6.0 (65 atoms): 142 s on 8 vCPUs (AMD EPYC).", "PBEsol single points that steer the search in the DFT code, 2 runs (65 atoms): 107 to 617 s each on 16 vCPUs (Intel Xeon, Intel Xeon 6975P-C).", "search for sites and paths on the learned potential PET-OMAD-S v1.0.0, corrected to the DFT points so far, 2 runs (65 atoms): 99 to 132 s each on 8 vCPUs (AMD EPYC).", "PBEsol points that settle a minimum, and its search for lower states, in the DFT code, 2 runs (65 atoms): 1,212 to 1,842 s each on 16 vCPUs (Intel Xeon 6975P-C, Intel Xeon Platinum 8488C).", "PBEsol points that settle a saddle, and its search for lower states, in the DFT code (65 atoms): 791 s on 16 vCPUs (AMD EPYC).", "PBEsol single point of a clean slab, with the search for lower states, in the DFT code (64 atoms): 679 s on 16 vCPUs (AMD EPYC).", "PBEsol states of a free atom in the DFT code (1 atoms): 11 s on 8 vCPUs (AMD EPYC).", "PBEsol single points for the adatom's vibrations in the DFT code, 2 runs (65 atoms): 457 to 710 s each on 16 vCPUs (Intel Xeon 6975P-C, Intel Xeon Platinum 8488C).", "r²SCAN+rVV10 single point of a clean slab, with the search for lower states, in the DFT code (64 atoms): 1,339 s on 16 vCPUs (AMD EPYC).", "r²SCAN+rVV10 states of a free atom in the DFT code (1 atoms): 31 s on 8 vCPUs (AMD EPYC).", "r²SCAN+rVV10 points that settle a minimum, and its search for lower states, in the DFT code, 2 runs (65 atoms): 2,209 to 2,519 s each on 16 vCPUs (AMD EPYC).", "r²SCAN+rVV10 points that settle a saddle, and its search for lower states, in the DFT code (65 atoms): 4,996 s on 16 vCPUs (Intel Xeon).", "RPBE relaxation of a bulk metal in the DFT code (2 atoms): 22 s on 8 vCPUs (AMD EPYC).", "RPBE relaxation of a clean slab, 2 runs (64 atoms): 407 to 859 s each on 16 vCPUs (AMD EPYC).", "RPBE single point of a clean slab, with the search for lower states, in the DFT code (64 atoms): 857 s on 16 vCPUs (AMD EPYC).", "RPBE states of a free atom in the DFT code (1 atoms): 11 s on 8 vCPUs (AMD EPYC).", "RPBE points that settle a minimum, and its search for lower states, in the DFT code, 2 runs (65 atoms): 1,419 to 3,566 s each on 16 vCPUs (AMD EPYC, AMD EPYC 9755).", "RPBE points that settle a saddle, and its search for lower states, in the DFT code (65 atoms): 1,929 s on 16 vCPUs (Intel Xeon 6975P-C)."]}